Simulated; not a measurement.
{"capacitor": "A film of polar (Pca2₁) Hf₀.₅Zr₀.₅O₂ (001), 8 cation planes thick, at the polar bulk's lattice, between V-ended VN(111) electrodes", "model": "It's a periodic stack at 0 K, which starts as one domain with abrupt, coherent interfaces, though the search may move their outermost anions. One slab of the electrode joins the film's top to the next image's bottom, which shorts the capacitor. The cell's area is 79.2 Å², each plane has 6 of the film's cations, and the electrodes are strained onto it. The alloy is one ordered arrangement, with the same composition in every layer, so its gap can differ from a random alloy's. Unless a change is named, the film starts stoichiometric, with each face ending in half of a plane of O, one for each outermost cation. Polarisation is counted from the cubic fluorite's, with every O kept between its two planes of cations.", "method": "Plane-wave PAW DFT in VASP 6.6.1 at 520 eV, with 2 irreducible k-points, Gaussian smearing of 0.15 eV and no spin. For each face the learned potential PET-MAD proposed structures, from a basin-hopping search of the registry and the outermost atoms' places, at one orientation of the electrode. Where it found several low ones, they were ranked by three DFT steps each, in a film of 6 cation planes whose middle was held as in the bulk. The whole stack's atoms and its third cell vector were then relaxed in r²SCAN+rVV10, with PET-MAD proposing the steps. Every other method is a single point on that structure. A barrier is the distance from the Fermi level to the film's band edge, extrapolated to its outermost cations along the straight line of the electrostatic potential at its middle's atoms, whose slope is the field. In a polar (001) fluorite that line is fitted with a tail from each face, which falls to 31% a plane, so its field is the one that the middle would have without the faces' distortions. r²SCAN+rVV10's edges are those of a crystal that repeats the film's middle, on a Γ-centred mesh and without spin–orbit coupling. Each other method's edges are those, moved by its difference from r²SCAN+rVV10 in the bulk. r²SCAN+rVV10, PBEsol, LDA and RPBE, whose gaps are too small, are each self-consistent in the whole stack. The values with HSE06's edges keep r²SCAN+rVV10's potential and Fermi level in the stack. The polarisation is the Berry phase of the crystal that repeats the middle, and the displacement field adds the electrons' response to the film's field, by PBEsol's optical permittivity. A layer's offset is null where it lacks a fifth or more of the bulk's anions. A contact is a pair within 1.2 times the sum of its covalent radii, and isn't a bond where anions lie between two metals.", "known_errors": "These ideal interfaces miss our marks against measured ones, which are rough, oxidised and full of defects. Our 52 barriers with HSE06's edges are a mean of 0.6 eV (28%) off, counting three that we couldn't calculate as wholly wrong, and their changes between electrodes 0.47 eV (94%), with 71% of signs right. In GaN the Fermi level always came out too near the valence band, by up to 1.2 eV. In our own tests, HSE06 in the whole stack differed from its edges alone by a mean of 0.15 eV, and by up to 0.7 (25%). An electrode twice as thick moved two stacks' barriers by up to 0.07 eV (3%), and Quantum ESPRESSO matched VASP's PBEsol barriers to a mean of 0.01 eV (under 1%). The barriers' changes on switching also miss our mark. Eight are a mean of 0.7 eV (130%) from measured ones, which is worse than guessing no change. SrRuO₃'s screening length on BaTiO₃ is 2.1 and 3.4 times two measured ones. An electrode twice as thick moved two stacks' changes by 0.05 eV (14 and 10%). Faces of nearly the same energy can have very different barriers, and the search can miss a lower one. Between HfO₂, Hf₀.₅Zr₀.₅O₂ and ZrO₂ on one electrode, beyond the usual shift between those films, 30% of the barriers differed by over 0.25 eV (14% of their mean), and the worst by 2.5 eV, which can reverse the change on switching. So such a difference may come from the face that was found, and not from the film or electrode.", "numerical_checks": "The relaxation took 26 DFT points, and left a largest force of 0.049 eV/Å. With the faces' tails fitted, r²SCAN+rVV10's voltage across the film, as the top's barrier less the bottom's, is 0.48 V, where a plain line gives 0.31. A single point with spin ended with moments of up to 1.54 µB, on V, and an energy 2.398 eV a cell lower. A finer k-mesh moves PBEsol's barriers by up to 0.001 eV (0.0% of its gap), and the voltage across the film from 0.465 to 0.467 V (by 0%). Spin moves r²SCAN+rVV10's barriers by up to 0.046 eV (1.0% of its gap), and the voltage across the film from 0.480 to 0.503 V (by 5%).", "the_film's_bulk": {"lattice": "stress-free", "atoms_in_its_cell": 12, "that_cell's_r²SCAN+rVV10_edges_A": [5.245, 5.035, 5.057], "angles_deg": [90.0, 90.0, 90.0], "gaps_eV": {"r²SCAN+rVV10": 4.59, "PBEsol": 4.03, "LDA": 3.97, "RPBE": 4.14, "TASK": 5.33, "HSE06": 5.75}, "the_polar_phase's_r²SCAN+rVV10_polarisation_across_the_film_uC_per_cm2": 54.7, "its_PBEsol_optical_permittivity": 5.22}, "the_electrodes": {"crystal": "rock-salt VN", "face": "V-ended VN(111)", "r²SCAN+rVV10_bulk_a_b_c_A": [4.097, 4.097, 4.097], "principal_strains_to_fit_the_film_percent": [4.5, 4.3], "atomic_planes": 9, "atoms_in_its_first_plane": {"V": 10}}, "on_switching": {"about": "The downward state is the upward one inverted. Each polarity has its own lowest interfaces, so these include any change in their bonding or registry, which a real electrode may not follow. The effective screening length is ε₀ times the barrier's change over the displacement field's, and is negative where that bonding outweighs the imperfect screening.", "either_electrode": {"electron_barrier_with_the_polarisation_pointing_away_less_towards_it_eV": {"r²SCAN+rVV10": -0.48, "PBEsol": -0.46, "LDA": -0.48, "RPBE": -0.48, "the_methods_agree_in_sign": "yes", "PBEsol_on_a_finer_k-mesh": -0.47, "r²SCAN+rVV10_with_spin": -0.5}, "r²SCAN+rVV10_effective_screening_length_A": -0.035}}, "polarised_upwards": {"outcome": "It stays polar, with 108% of the bulk's polarisation across its middle.", "between_the_outermost_cation_planes_A": 17.59, "barriers_at_the_bottom_and_top_eV": {"HSE06's edges on r²SCAN+rVV10's line-up": {"for_electrons": [1.62, 2.1], "for_holes": [4.15, 3.67]}, "r²SCAN+rVV10": {"for_electrons": [1.2, 1.68], "for_holes": [3.42, 2.94]}, "PBEsol": {"for_electrons": [1.0, 1.46], "for_holes": [3.06, 2.59]}, "LDA": {"for_electrons": [0.95, 1.42], "for_holes": [3.05, 2.58]}, "RPBE": {"for_electrons": [1.04, 1.53], "for_holes": [3.12, 2.64]}, "PBEsol_on_a_finer_k-mesh": {"for_electrons": [0.99, 1.46], "for_holes": [3.06, 2.59]}, "r²SCAN+rVV10_with_spin": {"for_electrons": [1.16, 1.66], "for_holes": [3.46, 2.96]}}, "upward_field_in_the_film_MV_per_cm": {"r²SCAN+rVV10": 2.7, "PBEsol": 2.6, "LDA": 2.7, "RPBE": 2.8}, "r²SCAN+rVV10_in_the_middle": {"upward_polarisation_of_its_structure_at_no_field_uC_per_cm2": 58.9, "upward_displacement_field_uC_per_cm2": 60.2, "strain_across_the_film_percent": -0.3}, "r²SCAN+rVV10_cation_planes_from_the_bottom": {"height_A": [0.0, 2.49, 5.02, 7.55, 10.07, 12.59, 15.1, 17.59], "cations'_offset_above_their_layer's_anions_A": [null, 0.3, 0.31, 0.31, 0.31, 0.32, 0.32, null], "that_offset_in_the_bulk_A": [0.29, 0.29, 0.29, 0.29, 0.29, 0.29, 0.29, 0.29], "states_at_the_Fermi_level_per_eV_and_cation": [0.1, 0.0045, 0.00045, 4e-05, 5.8e-05, 0.00063, 0.008, 0.14], "cations'_mean_Bader_charge_e": [2.35, 2.67, 2.67, 2.67, 2.67, 2.67, 2.66, 2.16]}, "r²SCAN+rVV10_interfaces": {"bottom": {"outermost_cations_to_the_electrode's_first_plane_A": 2.78, "that_plane's_buckling_A": 0.26, "outermost_non-metals'_heights_beyond_those_cations_A": {"O": [1.34, 1.42, 1.43, 1.44, 1.66, 1.76]}, "contacts_from_the_film_to_the_electrode": [{"pair": "O–V", "per_nm2": 22.7, "shortest_and_mean_A": [2.0, 2.17]}, {"pair": "Hf–V", "per_nm2": 12.6, "shortest_and_mean_A": [2.85, 3.41]}, {"pair": "Zr–V", "per_nm2": 12.6, "shortest_and_mean_A": [2.89, 3.4]}], "Bader_charge_of_the_electrode's_nearer_half_e_per_nm2": 4.69, "outermost_non-metals'_mean_Bader_charges_e": {"O": -1.34}, "search": "PET-MAD relaxed 192 structures, and DFT tried 4. In J/m² over the chosen one they had 0.00, 0.11, 0.23, 0.14 in r²SCAN+rVV10, roughly, and 0.00, 0.03, 0.04, 0.08 on PET-MAD."}, "top": {"outermost_cations_to_the_electrode's_first_plane_A": 2.49, "that_plane's_buckling_A": 0.28, "outermost_non-metals'_heights_beyond_those_cations_A": {"O": [0.33, 0.34, 0.56, 0.62, 0.94, 0.97]}, "contacts_from_the_film_to_the_electrode": [{"pair": "O–V", "per_nm2": 10.1, "shortest_and_mean_A": [1.97, 2.05]}, {"pair": "Zr–V", "per_nm2": 12.6, "shortest_and_mean_A": [2.73, 3.14]}, {"pair": "Hf–V", "per_nm2": 12.6, "shortest_and_mean_A": [2.79, 3.17]}], "Bader_charge_of_the_electrode's_nearer_half_e_per_nm2": 1.63, "outermost_non-metals'_mean_Bader_charges_e": {"O": -1.33}, "search": "PET-MAD relaxed 192 structures, and DFT tried 4. In J/m² over the chosen one they had 0.17, 0.00, 0.14, 0.32 in r²SCAN+rVV10, roughly, and -0.00, 0.00, 0.01, 0.02 on PET-MAD."}}, "r²SCAN+rVV10_structure": {"formula": "O96Hf24Zr24V50N40", "cell_A": [[5.245, 0.0, 0.0], [0.005, 15.105, 0.0], [-2.449, -3.633, 31.673]], "only_these_atoms_are_printed": "those from 0.7 Å inside the outermost cations' planes to 3.7 Å outside", "atoms_x_y_z_A": "N 2.50 1.61 -3.69; N 5.11 6.06 -3.66; N 2.24 7.66 -3.64; N 5.01 3.06 -3.58; N 2.42 4.69 -3.52; V 3.45 12.08 -2.92; V 0.87 13.87 -2.88; V 0.62 10.79 -2.88; V 3.37 9.07 -2.86; V 0.71 1.50 -2.77; V 3.35 6.27 -2.74; V 3.26 3.17 -2.71; V 0.66 4.54 -2.68; V 0.38 7.63 -2.67; V 3.00 0.06 -2.66; O 1.68 12.23 -1.76; O 4.29 10.69 -1.66; O 3.97 7.78 -1.44; O 1.39 0.06 -1.43; O 4.01 13.74 -1.42; O 1.27 9.07 -1.34; Hf 5.07 15.02 -0.04; Zr 2.39 7.62 -0.04; Zr 2.44 2.51 -0.02; Hf 5.06 4.99 0.01; Zr 2.57 12.62 0.02; Hf 5.16 9.96 0.06; O 3.38 0.86 0.68; O 3.35 5.96 0.68; Hf 0.24 12.67 17.56; Hf 0.07 7.56 17.57; Zr 2.67 5.00 17.58; Hf 0.18 2.60 17.59; Zr 2.84 14.97 17.59; Zr 2.82 9.89 17.67; O 4.57 5.71 17.92; O 1.97 6.88 17.93; O 4.31 11.19 18.15; O 1.74 1.41 18.21; O 4.36 1.09 18.53; O 1.67 11.47 18.56; V 4.45 5.49 19.90; V 1.81 7.05 19.92; V 4.34 14.67 20.00; V 1.70 13.01 20.03; V 4.43 11.57 20.09; V 1.77 0.97 20.13; V 4.38 2.42 20.17; V 1.74 4.05 20.17; V 4.39 8.50 20.18; V 1.79 10.13 20.18; N 2.72 5.48 20.97; N 2.64 2.53 20.98; N 0.02 10.02 21.00; N 0.09 7.03 21.00; N 0.02 13.20 21.00; N 5.16 4.00 21.01; N 2.59 14.56 21.01; N 2.77 11.56 21.03; N 2.60 8.55 21.04; N 0.12 0.96 21.07"}}, "run_times": ["r²SCAN+rVV10 relaxation of the film's bulk crystal in VASP (12 atoms): 974 s on 32 vCPUs (AMD EPYC).", "r²SCAN+rVV10, PBEsol, LDA, RPBE, TASK band edges of the film's bulk crystal in VASP (12 atoms): 110 s on 32 vCPUs (AMD EPYC).", "HSE06 band edges of the film's bulk crystal in VASP (12 atoms): 2,856 s on 32 vCPUs (AMD EPYC).", "r²SCAN+rVV10 Berry phases and PBEsol optical permittivity of the film's bulk crystal in VASP (12 atoms): 1,084 s on 32 vCPUs (AMD EPYC).", "r²SCAN+rVV10 relaxation of an electrode's bulk crystal in VASP (8 atoms): 736 s on 16 vCPUs (AMD EPYC).", "search for an interface's structure with the learned potential PET-MAD, 2 runs (162 atoms): 911 to 1,078 s each on 32 vCPUs (AMD EPYC).", "first relaxation of a capacitor with the learned potential PET-MAD, 8 runs (198 to 234 atoms): 27 to 54 s each on 8 vCPUs (AMD EPYC, Intel Xeon).", "r²SCAN+rVV10 relaxation of a capacitor in VASP, with steps from PET-MAD, 10 runs (198 to 234 atoms): 2,829 to 9,766 s each on 32 vCPUs (AMD EPYC, Intel Xeon).", "r²SCAN+rVV10 single point of a capacitor in VASP, with Bader charges by critic2 (234 atoms): 2,748 s on 32 vCPUs (Intel Xeon).", "PBEsol, LDA, RPBE single points of a capacitor in VASP (234 atoms): 2,553 s on 32 vCPUs (AMD EPYC).", "PBEsol single point of a capacitor in VASP (234 atoms): 1,887 s on 32 vCPUs (Intel Xeon).", "r²SCAN+rVV10 single point of a capacitor with spin in VASP (234 atoms): 6,081 s on 32 vCPUs (Intel Xeon).", "single points of a capacitor in VASP, with no result: 3,105 s on 32 vCPUs (AMD EPYC).", "r²SCAN+rVV10 band edges and Berry phase of a crystal that repeats the film's middle in VASP (12 atoms): 90 s on 32 vCPUs (Intel Xeon)."]}